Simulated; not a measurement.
{"formula": "Zn2WMoN4", "space_group": "P-6m2", "property": "spin–orbit splittings at the band edges", "method": {"name": "r²SCAN with spin–orbit coupling", "program": "dft", "known_error": "In our tests on 11 semiconductors with no atom heavier than tellurium, r²SCAN's split-off energies were typically 5% under the measured ones (in Carrier and Wei, arXiv:cond-mat/0403409), while its gaps are usually too narrow, and its spin splittings have had only one test against measurement (Sakano et al., arXiv:1205.3005)."}, "notes": ["The bands, and so the gap, were made self-consistent with spin–orbit coupling, with no atom moved.", "Coordinates of k are in the reciprocal axes of the conventional cell."], "caution": "The crystal's structure or ground state is in some doubt; see the notes after the results.", "values": {"r²SCAN_gap_without_the_coupling_eV": 0.45, "r²SCAN_gap_with_the_coupling_eV": 0.43, "valence_top_at": "Γ", "conduction_bottom_at": "near k = (0.15, 0.15, 0)", "valence_spin_splitting_meV": 0, "valence_spin_splitting_coefficient_α_eV_Å": "under 0.05", "conduction_spin_splitting_meV": 42}, "structure": {"cell": {"a": 2.904, "c": 10.731}, "sites": [["Zn", "2g", 0, 0, 0.2511], ["W", "1c", "1/3", "2/3", 0], ["Mo", "1f", "2/3", "1/3", 0.5], ["N", "2h", "1/3", "2/3", 0.3797], ["N", "2i", "2/3", "1/3", 0.1209]], "relaxed_in": "r²SCAN", "starting_structure": "a calculated one from the Open Quantum Materials Database"}, "ground_state": {"method": "r²SCAN", "program": "dft", "energy_above_hull_meV_per_atom": 51, "magnetic_order": "none"}, "notes_on_the_results": {"notes": ["Without the coupling, neither edge is a threefold level that lies clear of the other bands, so no split-off energy is given.", "Spins at the valence edge: the band's two branches lie within 1 meV of each other. Near Γ they have no splitting that is linear in k, or one with a coefficient under 0.05 eV Å.", "Spins at the conduction edge: the band's two branches lie 42 meV apart, with their spins along [0 0 1]. The edge is a valley away from the k-points at which time reversal makes them meet, so it has no linear coefficient.", "The remaining notes are on the crystal's structure and ground state.", "In r²SCAN, a gap as narrow as this crystal's is often half the real one, or less."]}, "run_times": {"this_property": ["r²SCAN+SOC single point with band energies (8 atoms, 243 k-points, with a search for the band edges over many further k-points): 11 s on 16 vCPUs (AMD EPYC)."]}}